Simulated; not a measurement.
{"formula": "BiSbTe3", "space_group": "P2/m", "property": "a dopant's or impurity's charge states, levels and formation energy", "of": {"defect": "Gd on Bi's site"}, "series": ["Guests on Bi's site in BiSbTe3 (P2/m)", "Gd on Bi's site in different crystals"], "results": {"r²SCAN+rVV10": {"method": {"name": "r²SCAN+rVV10 supercell at one k-point, searched from several starting structures in PBEsol, corrected for its size, and set against HSE06's band edges, with the energies of the states that are stable or nearly so from a larger supercell of 100 atoms at four k-points, with the 4f electrons of Gd held in the core, as many as Gd³⁺ has", "program": "VASP 6.6.1 for the supercells and the alignment of the band edges, and our DFT code for the host's permittivities, gap in HSE06 and competing phases, with our own scripts for the search, the relaxations and the size correction", "known_error": "As it's run here, against 16 measured levels of s and p elements on a site (12 in Si or Ge), this method was 0.09 eV off on average, or 7% of the gap (34% at worst), where guessing mid-gap is 31% off. That passed our mark. It gave no value for 2 more. For impurities of all sorts it missed our pass mark in Ge, since it lacked over a fifth of the levels and it often mistook the change from one guest to another: 29 levels were 24% of the gap off on average, and mostly too high. The tests of the method as it's run here weren't blind: the calculation, and our rules for which values count, were refined after results on those cases had been seen, though nothing was fitted to them. Any level at which the 4f shell of Gd gains or loses an electron is missing, and so is any charge that needs one. Formation energies were checked only for 8 interstitial 3d metals in Si, and were 0.43 eV (16%) from measured ones on average, and mostly too low.", "formation_energies": "They are VASP's, all raised by 0.01 eV, which is our DFT code's difference from it on single points at a charge of 0, each with its own elements. That is because VASP's PAW files here are lighter."}, "values": {"host_band_gap_in_HSE06_eV": 0.6, "stable_charges": [0], "transition_levels": [], "formation_energy_with_fermi_level_at_valence_band_top_eV": {"0": 0.23}, "formation_energy_with_fermi_level_in_mid_gap_eV": 0.23, "growth_for_these_energies": {"favours_the_defect": "most", "chemical_potentials_from_elements_at_0_K_eV": {"Gd": -3.86, "Bi": -0.34}, "in_equilibrium_with": ["solid Bi₂Te₃ from the Materials Project", "solid Gd₂Te₃ from the Materials Project"]}}, "bader_charges": {"method": "Bader's partition of r²SCAN+rVV10's density in our DFT code, on VASP's structures and spins, in units of e. They are usually much smaller than formal charges.", "by_the_cell's_charge": {"0": {"guest": 1.72, "atom_that_it_replaces": 0.77, "nearest_neighbours": [{"element": "Te", "count": 6, "mean_charge": -0.66, "in_the_perfect_crystal": -0.5}]}}}, "second_code": {"method": "Our DFT code repeated the stable states in r²SCAN+rVV10 as single points on VASP's structures and spins, with its own PAW files and its own energies of the elements. It then searched each for a lower electronic state, with the spin free and the atoms held. The structures, the band edges, any change in a larger supercell and any hydrogen-like estimate are taken from the first calculation, so those aren't checked.", "formation_energy_from_the_elements_in_mid_gap": {"VASP_eV": -3.3, "dft_eV": -3.28, "difference_as_percent": 0.5}, "search_by_charge": {"0": "It found no state more than 0.05 eV lower."}}}, "HSE06": {"method": {"name": "HSE06 supercell at one k-point, with the atoms relaxed from where r²SCAN+rVV10 left them after a search in PBEsol, and corrected for its size, with r²SCAN+rVV10's changes of energy in a larger supercell of 100 atoms at four k-points, with the 4f electrons of Gd held in the core, as many as Gd³⁺ has", "program": "Our DFT code, after the semilocal runs in VASP 6.6.1, with our own scripts for the search, the relaxations and the size correction", "known_error": "As it's run here, against 18 measured levels of s and p elements on a site (13 in Si or Ge), this method was 0.08 eV off on average, or 9% of the gap (36% at worst), and mostly too high, where guessing mid-gap is 32% off. That passed our mark. For impurities of all sorts it missed our pass mark in Ge, since it lacked over a fifth of the levels and it often mistook the change from one guest to another: 30 levels were 24% of the gap off on average, and mostly too high. The tests of the method as it's run here weren't blind: the calculation, and our rules for which values count, were refined after results on those cases had been seen, though nothing was fitted to them. Any level at which the 4f shell of Gd gains or loses an electron is missing, and so is any charge that needs one."}, "values": {"host_band_gap_eV": 0.63, "stable_charges": [0], "transition_levels": []}}, "DD-RSH-CAM": {"method": {"name": "DD-RSH-CAM supercell at one k-point, with the atoms relaxed from where r²SCAN+rVV10 left them after a search in PBEsol, and corrected for its size, with r²SCAN+rVV10's changes of energy in a larger supercell of 100 atoms at four k-points, with the 4f electrons of Gd held in the core, as many as Gd³⁺ has", "program": "Our DFT code, after the semilocal runs in VASP 6.6.1, with our own scripts for the search, the relaxations and the size correction", "known_error": "As it's run here, against 16 measured levels of s and p elements on a site (13 in Si or Ge), this method was 0.10 eV off on average, or 10% of the gap (42% at worst), and mostly too high, where guessing mid-gap is 31% off. That passed our mark. It gave no value for 2 more. For impurities of all sorts it missed our pass mark in Ge, since it lacked over a fifth of the levels and it often mistook the change from one guest to another: 30 levels were 23% of the gap off on average, and mostly too high. The tests of the method as it's run here weren't blind: the calculation, and our rules for which values count, were refined after results on those cases had been seen, though nothing was fitted to them. Any level at which the 4f shell of Gd gains or loses an electron is missing, and so is any charge that needs one."}, "values": {"host_band_gap_eV": 0.47, "stable_charges": [0], "transition_levels": []}}}, "agreement": "The functionals r²SCAN+rVV10, HSE06 and DD-RSH-CAM agree that this defect stays neutral, with no donor or acceptor level. These results aren't independent: the hybrids start from r²SCAN+rVV10's structures and spins, or from each other's, and try no other charge, and r²SCAN+rVV10 takes HSE06's band edges.", "formation_energy_from_the_elements_in_mid_gap": {"about": "The guest comes from its element at 0 K, and any atom that it replaces returns to its own, so no compound limits their chemical potentials. The Fermi level is in the middle of HSE06's gap, and each method has its own lowest charge there. The elements have r²SCAN's structures and magnetic orders in each method, but for weak moments and moves worth under 0.05 eV, and any change that r²SCAN found in a larger supercell is added in each. Unless it's noted otherwise, the r²SCAN and rev-vdW-DF2 values are VASP's, shifted by our DFT code's difference from it on single points in r²SCAN. The HSE06 value comes from the same code and supercells as its levels, with no dispersion forces. The rev-vdW-DF2 value comes from single points in VASP on r²SCAN's structures and spins, at each charge within 0.5 eV of the lowest in r²SCAN. HSE06's and rev-vdW-DF2's formation energies haven't been checked against measurements. The 4f electrons of Gd are held in the core, in the metal too, which may move all these values alike by some tenths of an eV.", "r²SCAN+rVV10": {"program": "VASP, shifted towards our DFT code", "charge": 0, "energy_eV": -3.28}, "HSE06": {"program": "our DFT code", "charge": 0, "energy_eV": -3.4, "by_charge_with_fermi_level_at_valence_band_top_eV": {"0": -3.4}}, "rev-vdW-DF2": {"program": "VASP, shifted towards our DFT code", "charge": 0, "energy_eV": -2.75}, "agreement": {"on_the_sign": "they agree", "spread_eV": 0.65, "spread_as_percent_of_the_mean_size": 21}}, "explaining_quantities": {"about": "These are for the first supercell, and the charges that came out stable, except those whose energy is only an estimate. Each functional relaxes from the last one's structure, and stops once it's predicted to gain under 8 meV more (16 in r²SCAN, after its first step), so distances may be a few hundredths of an Å off its own minimum, or still the last one's. One k-point can split bonds that should be equal, by as much as 6% for a soft centre in a narrow gap, and so a splitting of that size doesn't show a real distortion. A guest's move off its site may be false too. Orbitals are Kohn–Sham ones at the supercell's one k-point, which misses the band edges, and count from that functional's own valence-band top with no correction for the cell's charge, so they aren't transition levels. The nearest atoms needn't all be bonded.", "host_band_edges_on_r²SCAN+rVV10's_structure_with_the_mean_potentials_aligned": {"r²SCAN+rVV10": {"valence_band_top_eV": 0.0, "conduction_band_bottom_eV": 0.44}, "HSE06": {"valence_band_top_eV": -0.16, "conduction_band_bottom_eV": 0.44}}, "host_static_permittivity_in_r²SCAN_principal_values": [27.1, 157.0, 159.9], "r²SCAN+rVV10": {"moments_and_shares": "within VASP's atomic spheres", "nearest_atoms_of_the_replaced_atom_Å": {"Te": [3.05, 3.06, 3.09, 3.22, 3.22, 3.24]}, "by_charge": {"0": {"nearest_atoms_Å": {"Te": [3.1, 3.11, 3.11, 3.11, 3.11, 3.12]}, "guest_off_its_site_Å": 0.14, "largest_move_of_a_host_atom_Å": 0.07, "the_cell's_moment_μB": 0, "highest_filled_orbital": {"eV": -0.25, "percent_on_the_guest": 2}, "lowest_empty_orbital": {"eV": 0.7, "percent_on_the_guest": 1}}}}, "HSE06": {"moments_and_shares": "Hirshfeld's and Voronoi's, in our DFT code", "nearest_atoms_of_the_replaced_atom_Å": {"Te": [3.04, 3.06, 3.08, 3.21, 3.21, 3.23]}, "by_charge": {"0": {"nearest_atoms_Å": {"Te": [3.1, 3.1, 3.1, 3.11, 3.11, 3.11]}, "guest_off_its_site_Å": 0.13, "largest_move_of_a_host_atom_Å": 0.07, "the_cell's_moment_μB": 0, "highest_filled_orbital": {"eV": -0.25, "percent_on_the_guest": 2}, "lowest_empty_orbital": {"eV": 0.97, "percent_on_the_guest": 1}}}}, "DD-RSH-CAM": {"moments_and_shares": "Hirshfeld's and Voronoi's, in our DFT code", "nearest_atoms_of_the_replaced_atom_Å": {"Te": [3.05, 3.06, 3.09, 3.22, 3.22, 3.24]}, "by_charge": {"0": {"nearest_atoms_Å": {"Te": [3.09, 3.1, 3.11, 3.11, 3.12, 3.12]}, "guest_off_its_site_Å": 0.14, "largest_move_of_a_host_atom_Å": 0.09, "the_cell's_moment_μB": 0, "highest_filled_orbital": {"eV": -0.27, "percent_on_the_guest": 2}, "lowest_empty_orbital": {"eV": 0.79, "percent_on_the_guest": 1}}}}}, "structure": {"host": {"relaxed_in": "r²SCAN+rVV10", "relaxed_by": "our DFT code", "cell": {"a": 7.526, "b": 4.339, "c": 10.692, "beta": 103.61}, "sites": [["Bi", "2m", 0.3967, 0, 0.1951], ["Sb", "2n", 0.1013, 0.5, 0.8084], ["Te", "1a", 0, 0, 0], ["Te", "1e", 0.5, 0.5, 0], ["Te", "2m", 0.2064, 0, 0.646], ["Te", "2n", 0.2771, 0.5, 0.3604]], "starting_structure": "an ordered model of a disordered alloy, made by putting other elements into a structure from the Materials Project or the Crystallography Open Database and relaxing it with the learned potential PET-OMat"}, "defect_in_r²SCAN+rVV10": {"supercell_vectors_Å": [[-7.526, 8.678, 0.004], [5.016, 4.339, 10.388], [2.51, 8.678, -10.393]], "the_16_nearest_atoms_from_the_guest_by_charge_Å": {"0": [["Te", -1.29, -2.16, 1.81], ["Te", -2.48, -0.03, -1.87], ["Te", 1.27, 2.14, -1.87], ["Te", -1.25, 2.15, 1.87], ["Te", 2.59, -0.01, 1.72], ["Te", 1.24, -2.16, -1.89], ["Sb", -3.7, 2.18, 0.14], ["Sb", -3.72, -2.17, 0.11], ["Bi", 0.0, 4.32, 0.16], ["Bi", -0.01, -4.33, 0.14], ["Sb", 3.8, -2.17, 0.1], ["Sb", 3.81, 2.16, 0.11], ["Sb", -1.26, 2.16, -3.92], ["Sb", -1.25, -2.21, -3.92], ["Bi", 2.54, -0.02, -3.94], ["Te", -4.9, -0.02, 1.8]]}}}, "notes": {"on all the methods": ["Charges from +2 to −2 were calculated, in a supercell of 50 atoms whose images lie 11.5 Å apart. There, at one mean-value k-point, away from Γ, VASP relaxed 38 defect structures with PBEsol, and then, with r²SCAN+rVV10, the best at each charge that the defect held. A relaxation stops, often at its first step in the second functional, once it is predicted to gain under 4 meV more in the first or 8 meV in the second (16 after its first step), and that gain is counted. One that runs out of steps may have up to 50 meV left. The size correction (after Kumagai and Oba) uses a static permittivity of 27 to 160 by axis. Across a direct gap of only 0.47 eV that permittivity may be too large, and so the correction too small. It may also be unconverged. Of the structures in PBEsol, 4 began from random distortions, at a charge of 0. Where PBEsol left other forms near the best there, the lowest few were relaxed in r²SCAN+rVV10 too. That stage found no clearly lower state that is counted.", "The 4f electrons of Gd are held in the core, so any band edge, level or trapping that they would bring is left out.", "An electron that might trap itself beside it wasn't sought.", "Only the nearest neighbours are listed, so longer bonds may be left out.", "Every value leaves out spin–orbit coupling, which in r²SCAN+rVV10 narrows the host's gap by 0.35 eV (78%).", "The host was relaxed with its symmetry kept. On a coarser k-mesh that both codes took, VASP's gap with the supercell's PAW files differs from our DFT code's in HSE06 by −0.069 eV (−11.4%), and in DD-RSH-CAM by −0.055 eV (−11.9%). The conduction-band bottom is set by our DFT code's gap, so depths below it from VASP's cells would change by as much against VASP's own.", "DD-RSH-CAM's share of exact exchange comes from the electronic permittivity in r²SCAN, and wasn't made self-consistent. Fitted to the screening in the random-phase approximation on r²SCAN's bands, its inverse range is 1.17 Å⁻¹.", "Spin–orbit coupling closes the host's gap in r²SCAN, or nearly does, and may invert its bands, so that gap's change may understate how far the edges move.", "The search can still miss a lower structure. In 91 settled defects of a random sample, twelve further random starting structures at each charge that they held lowered the least energy at some Fermi level by over 0.1 eV in 11, in r²SCAN's first supercell. The median of those falls was 0.4 eV (17% of the gap), and the largest 1.9 eV. Counting unstable charges too, 27 of 424 states fell by over 0.1 eV. This record's values include no such further random structures.", "To scale any error here, 0.1 eV is 17% of this crystal's gap in HSE06. The tests and other runs of ours that the methods' notes cite mostly used earlier builds of the programs."], "on r²SCAN+rVV10": ["Aligned by the mean electrostatic potential, HSE06's valence-band top lies 0.16 eV below r²SCAN+rVV10's, and its conduction-band bottom 0.01 eV above r²SCAN+rVV10's, whose gap is 0.44 eV with the supercell's settings. Unless it is said below, a deep level stays put while those edges move, so its depth changes by that edge's shift.", "With r²SCAN+rVV10, VASP also relaxed the states that are stable or nearly so in a larger supercell, of 100 atoms whose images lie 15.1 Å apart, and corrected them likewise. That changed their energies by +0.05 eV at 0. In that cell they and the perfect crystal were last relaxed with four k-points in place of one, which by itself changed their energies by up to 0.01 eV. The results include those changes, while the structures are the first cell's. Any other charge takes the change of the nearest one that was repeated. Counting from the valence-band top, the first cell alone gave no level in the gap.", "The defect is neutral at every Fermi level, with no level in the gap.", "At a charge of 0, it has 6 Te at 3.11 Å, where Bi had 6 Te at 3.06 to 3.23 Å.", "These energies put the crystal 2 meV per atom above its competing phases of other formulas, which is within the functional's error, so it is taken as level with them, which narrows the chemical potentials' range or fixes them.", "With the Fermi level at the valence-band top, the formation energy is 1.43 eV at a charge of +2. By these runs that charge is never stable, and in a larger cell the defect may not keep it.", "The chemical potentials rest on energies at 0 K in r²SCAN+rVV10, by our DFT code, of the elements, the host and any competing phases, each relaxed within its symmetry and searched for lower magnetic states in small cells. Those phases were picked from lists of known and predicted crystals by earlier calculations and learned potentials' estimates, so one may have been missed. Unmeasured cells that seem to be only the host with a little of the guest weren't counted.", "The formation energy depends only on the difference between the two chemical potentials, and other pairs may give the same.", "In our DFT code's runs too the 4f electrons of Gd were held in the core, which can put a potential that is counted from the metal some tenths of an eV off."], "on HSE06": ["Our DFT code then relaxed the perfect cell and two of the defect's structures in HSE06, on the same lattice but without dispersion forces. The perfect cell's atoms moved by up to 0.05 Å, which gained 0.05 eV, and the defect's structures were given the same moves beforehand. The valence-band top and the gap of 0.63 eV are HSE06's by our DFT code for the crystal's own cell, whose atoms were relaxed likewise, but on a k-mesh and with its symmetry kept. That widened the gap by 0.03 eV.", "At each structure's end our DFT code searched for a lower electronic state, with the net spin free. The atoms were held in that search, so it can miss a state that is lower only once they have moved. For the states that count it found none more than 0.03 eV lower.", "With r²SCAN+rVV10, VASP also relaxed the states that are stable or nearly so in a larger supercell, of 100 atoms whose images lie 15.1 Å apart, and corrected them likewise. That changed their energies by +0.05 eV at 0. In that cell they and the perfect crystal were last relaxed with four k-points in place of one, which by itself changed their energies by up to 0.01 eV. HSE06 wasn't run in that cell, and its energies at those charges are given the same changes. Any other charge takes the change of the nearest one that was repeated.", "The defect is neutral at every Fermi level, with no level found in the gap. No positive state was found to be stable in the gap. No negative state was found to be stable in the gap.", "Counting from the valence-band top, the study from r²SCAN+rVV10's energies, in HSE06's gap of 0.60 eV on r²SCAN's structure, has no level in the gap.", "At a charge of 0, it has 6 Te at 3.10 Å, where Bi had 6 Te at 3.06 to 3.22 Å.", "The defect's own relaxation in HSE06 gained 0.04 eV at +2 and 0.01 eV at 0."], "on DD-RSH-CAM": ["Our DFT code then relaxed the perfect cell and two of the defect's structures in DD-RSH-CAM, on the same lattice but without dispersion forces. The perfect cell's atoms moved by up to 0.02 Å, which gained 0.00 eV, and the defect's structures were given the same moves beforehand. The valence-band top and the gap of 0.47 eV are DD-RSH-CAM's by our DFT code for the crystal's own cell, whose atoms were relaxed likewise, but on a k-mesh and with its symmetry kept. That widened the gap by 0.01 eV. DD-RSH-CAM's share of exact exchange falls from 100% at short range to 3% at long range, which is the inverse of the crystal's electronic permittivity, and is half way between at 0.4 Å.", "At each structure's end our DFT code searched for a lower electronic state, with the net spin free. The atoms were held in that search, so it can miss a state that is lower only once they have moved. For the states that count it found none more than 0.03 eV lower.", "With r²SCAN+rVV10, VASP also relaxed the states that are stable or nearly so in a larger supercell, of 100 atoms whose images lie 15.1 Å apart, and corrected them likewise. That changed their energies by +0.05 eV at 0. In that cell they and the perfect crystal were last relaxed with four k-points in place of one, which by itself changed their energies by up to 0.01 eV. DD-RSH-CAM wasn't run in that cell, and its energies at those charges are given the same changes. Any other charge takes the change of the nearest one that was repeated.", "The defect is neutral at every Fermi level, with no level found in the gap. No positive state was found to be stable in the gap. No negative state was found to be stable in the gap.", "Counting from the valence-band top, the study from r²SCAN+rVV10's energies, in HSE06's gap of 0.6 eV, has no level in the gap.", "At a charge of 0, it has 6 Te at 3.09 to 3.12 Å, where Bi had 6 Te at 3.06 to 3.23 Å.", "The defect's own relaxation in DD-RSH-CAM gained 0.02 eV at +2 and 0.01 eV at 0."]}, "run_times": ["HSE06 single point, with a search for lower states, in our DFT code (50 atoms): 950 s on 8 vCPUs (Intel Xeon).", "HSE06 relaxation, with a search for lower states, in our DFT code, 3 runs (50 atoms): 679 to 1,203 s each on 8 vCPUs (AMD EPYC, Intel Xeon).", "HSE06 band edges of the host in our DFT code, 2 runs (10 atoms): 35 to 64 s each on 16 vCPUs (Intel Xeon).", "HSE06 relaxation of the host's own cell in our DFT code (10 atoms): 47 s on 8 vCPUs (AMD EPYC).", "DD-RSH-CAM single point, with a search for lower states, in our DFT code (50 atoms): 769 s on 8 vCPUs (Intel Xeon).", "DD-RSH-CAM relaxation, with a search for lower states, in our DFT code, 3 runs (50 atoms): 435 to 1,746 s each on 8 vCPUs (Intel Xeon).", "DD-RSH-CAM band edges of the host in our DFT code, 2 runs (10 atoms): 53 to 69 s each on 16 vCPUs (Intel Xeon).", "DD-RSH-CAM relaxation of the host's own cell in our DFT code (10 atoms): 58 s on 8 vCPUs (AMD EPYC).", "HSE06 single point of a reference in our DFT code, 2 runs (2 atoms): 19 to 33 s each on 8 vCPUs (AMD EPYC).", "r²SCAN+rVV10 single point, with a search for lower states, in our DFT code, 2 runs (50 atoms): 186 to 328 s each on 8 vCPUs (Intel Xeon).", "r²SCAN+rVV10 single point of a reference in our DFT code, 2 runs (2 atoms): 4 to 6 s each on 8 vCPUs (AMD EPYC)."]}